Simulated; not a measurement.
{"formula": "Ca2BN2F", "space_group": "Pnma", "property": "surface energy and band edges", "of": {"face": "(0 0 1)", "termination": "Ca, with N at 0.37 Å beneath it as cut"}, "method": {"name": "r²SCAN on a slab, with HSE06 for the band edges that are marked so", "program": "dft", "known_error": "In our tests on ten faces, ionisation energies were on average 0.4 eV off in HSE06 and 0.8 in r²SCAN, and up to 1.1 and 1.7 too low (MgO), and seven faces' affinities 0.3 and 0.4 eV off on average, and up to 0.9 and 1.2; the surface energy is untested."}, "notes": ["The band edges are the crystal's own, and leave out the face's states in the gap.", "The cut breaks 18.0 Ca–N (2.48 to 2.56 Å) and 6.0 Ca–F (2.37 Å) bonds per nm², for the two new faces together.", "The slab is bare and stoichiometric. A learned potential (PET-OMat) chose its cut and starting positions, from which r²SCAN relaxed it, with its middle held. A reconstruction may have been missed.", "The remaining notes are on the crystal's structure and ground state.", "The gap in r²SCAN is typically 20 to 30% too narrow, by our tests."], "caution": "Some of these results are doubtful; see the notes after them.", "structure": {"cell": {"a": 9.151, "b": 3.649, "c": 9.948}, "sites": [["Ca", "4c", 0.0255, 0.25, 0.1568], ["Ca", "4c", 0.1755, 0.25, 0.5261], ["B", "4c", 0.2355, 0.25, 0.8246], ["N", "4c", 0.1533, 0.25, 0.9368], ["N", "4c", 0.3215, 0.25, 0.7178], ["F", "4c", 0.4593, 0.25, 0.105]], "relaxed_in": "r²SCAN", "starting_structure": "a calculated one from the Materials Project", "slab": {"atoms": 72, "thickness_A": 29.8, "surface_cell": {"a": 3.65, "b": 9.15, "gamma": 90.0}}}, "values": {"surface_energy_J_per_m2": 0.93, "ionisation_energy_eV": 5.08, "electron_affinity_eV": 1.64, "ionisation_energy_hse06_eV": 5.59, "electron_affinity_hse06_eV": 1.46, "gap_at_face_eV": 3.02, "filled_surface_states_above_valence_top_eV": 0.42, "tensile_surface_stress_averaged_over_directions_N_per_m": -0.8, "outer_atoms_move_out_from_slab_middle_A": {"Ca": -0.18}}, "ground_state": {"method": "r²SCAN", "program": "dft", "energy_above_hull_meV_per_atom": 0, "magnetic_order": "none"}, "notes_on_the_results": {"notes": ["Relaxing moves F atoms by up to 1.9 Å, so the values are of a face that has rearranged, and may no longer end as it was cut.", "The surface energy isn't converged with thickness: a thinner slab gives 1.04 J/m².", "The surface stress isn't converged with thickness: a thinner slab gives -1.0 N/m."]}, "run_times": {"this_property": ["The learned potential PET-OMat, first guess at the structure, which DFT may not use (24 atoms): 10 s on 4 vCPUs (AMD EPYC).", "The learned potential PET-OMat, screening and relaxations of candidate slabs, 3 runs (at most 128 atoms): from 3.0 min (1 face) to 8.1 min (14 faces) on 16 vCPUs, summing to 14 min.", "r²SCAN relaxation in a fixed cell, 6 runs (cell with vacuum): from 22 s (48 atoms, 10 k-points, 6 steps) to 1.8 min (144 atoms, 4 k-points, 5 steps) on 16 vCPUs (AMD EPYC), summing to 4.6 min.", "r²SCAN single point, 8 runs (cell with vacuum): from 14 s (48 atoms, 8 k-points) to 73 s (144 atoms, 6 k-points) on 16 vCPUs (AMD EPYC), summing to 4.3 min.", "r²SCAN single point, 4 runs: from 12 s (24 atoms, 54 k-points) to 44 s (48 atoms, 8 k-points, cell with vacuum) on 4 vCPUs, summing to 1.8 min.", "r²SCAN single point with band energies, 3 runs (cell with vacuum): from 60 s (72 atoms, 18 k-points, bands at 21 k-points) to 2.8 min (144 atoms, 6 k-points, bands at 12 k-points) on 16 vCPUs (AMD EPYC), summing to 4.8 min.", "r²SCAN single point with band energies, 2 runs (24 atoms, bands at 1 k-point): 11 s (20 k-points) and 13 s (32 k-points) on 4 vCPUs (AMD EPYC).", "HSE06 single point with band energies (24 atoms, 20 k-points, bands at 1 k-point): 18 s on 16 vCPUs (AMD EPYC).", "HSE06 single point (96 atoms, 4 k-points, cell with vacuum): 51 min on 32 vCPUs (AMD EPYC).", "HSE06 single point, 2 runs (48 atoms, 8 k-points, cell with vacuum): 12 to 15 min each on 16 vCPUs (AMD EPYC).", "Together these used 42 vCPU-hours.", "These runs were for 3 cuts of its faces together."]}}